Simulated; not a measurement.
{"formula": "Si3N4", "space_group": "P31c", "property": "spin–orbit splittings at the band edges", "method": {"name": "r²SCAN with spin–orbit coupling", "program": "dft", "known_error": "In our tests on 11 semiconductors with no atom heavier than tellurium, r²SCAN's split-off energies were typically 5% under the measured ones (in Carrier and Wei, arXiv:cond-mat/0403409), while its gaps are usually too narrow, and its spin splittings have had only one test against measurement (Sakano et al., arXiv:1205.3005)."}, "notes": ["The bands, and so the gap, were made self-consistent with spin–orbit coupling, with no atom moved.", "The remaining notes are on the crystal's structure and ground state.", "The gap in r²SCAN is typically 20 to 30% too narrow, by our tests."], "structure": {"cell": {"a": 7.752, "c": 5.619}, "sites": [["Si", "6c", 0.082, 0.5125, 0], ["Si", "6c", 0.0863, 0.8328, 0.2922], ["N", "2a", 0, 0, 0.2928], ["N", "2b", "1/3", "2/3", 0.9445], ["N", "6c", 0.0034, 0.6852, 0.0386], ["N", "6c", 0.0455, 0.3902, 0.2727]], "relaxed_in": "r²SCAN", "starting_structure": "a calculated one from the Materials Project"}, "values": {"r²SCAN_gap_without_the_coupling_eV": 5.34, "r²SCAN_gap_with_the_coupling_eV": 5.34, "valence_top_at": "K", "conduction_bottom_at": "Γ", "valence_spin_splitting_meV": 0, "conduction_spin_splitting_meV": 0}, "measured": ["Measured: optical gap 5.6 eV (powder, diffuse reflectance edge)."], "ground_state": {"method": "r²SCAN", "program": "dft", "energy_above_hull_meV_per_atom": 0, "magnetic_order": "none"}, "notes_on_the_results": {"notes": ["Without the coupling, the conduction edge at Γ has three levels within 245 meV. With it, the second pair of levels there lies 1.3 meV higher than the first, and the third 246 meV higher. The closest fit to one threefold level has a split-off energy of 2.0 meV. That doesn't count as a value, since unrelated levels can fit so small an energy by chance.", "Without the coupling, the valence edge isn't a threefold level that lies clear of the other bands, so it gets no split-off energy.", "Spins at the valence edge: the band's two branches lie within 1 meV of each other. The edge is a valley away from the k-points at which time reversal makes them meet, so it has no Rashba coefficient.", "Spins at the conduction edge: the band's two branches lie within 1 meV of each other. At Γ the level is fourfold, or nearly, so no one Rashba coefficient describes it."]}, "run_times": {"this_property": ["r²SCAN+SOC single point with band energies (28 atoms, 36 k-points, with a search for the band edges): 3.9 min on 16 vCPUs (AMD EPYC)."]}}